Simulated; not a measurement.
{"formula": "Cs3Y(PO4)2", "space_group": "P2_1", "property": "point defect", "of": {"defect": "Tm on Y's site", "site": ["Y", "2a", 0.1587, 0.1453, 0.6628]}, "method": {"name": "HSE06 supercell at one k-point, with the atoms held where r²SCAN left them after a search in PBEsol, and corrected for its size, with the 4f electrons of Tm held in the core, as many as Tm³⁺ has", "program": "VASP 6.6.1, with our DFT code for the band gap and the permittivities, and pydefect 0.10.1 for the correction", "known_error": "This sort of defect wasn't checked systematically, but donors' levels deeper than 0.1 eV were 0.3 eV from measured ones on average, and anion vacancies' 0.5 eV; any level at which the 4f shell of Tm gains or loses an electron is missing, and so is any charge that needs one."}, "notes": ["An electron that might trap itself beside it wasn't sought.", "The remaining notes are on the crystal's structure and ground state.", "The gap in r²SCAN is typically 20 to 30% too narrow, by our tests."], "caution": "Some of these results are doubtful; see the notes after them.", "values": {"stable_charges": null, "transition_levels": null}, "structure": {"cell": {"a": 10.253, "b": 10.378, "c": 10.591, "beta": 107.64}, "sites": [["Cs", "2a", 0.0099, 0, 0.2952], ["Cs", "2a", 0.0315, 0.35, 0.1659], ["Cs", "2a", 0.2728, 0.0624, 0.0662], ["Cs", "2a", 0.2811, 0.4776, 0.5184], ["Cs", "2a", 0.332, 0.5965, 0.9572], ["Cs", "2a", 0.4768, 0.8974, 0.7207], ["Y", "2a", 0.1587, 0.1453, 0.6628], ["Y", "2a", 0.3428, 0.79, 0.3361], ["P", "2a", 0.0978, 0.6704, 0.1491], ["P", "2a", 0.1334, 0.7984, 0.5762], ["P", "2a", 0.3627, 0.1351, 0.4261], ["P", "2a", 0.3991, 0.2735, 0.8464], ["O", "2a", 0.0119, 0.2486, 0.4992], ["O", "2a", 0.0228, 0.1529, 0.7928], ["O", "2a", 0.0565, 0.616, 0.0089], ["O", "2a", 0.1149, 0.9369, 0.6248], ["O", "2a", 0.1422, 0.8146, 0.1547], ["O", "2a", 0.201, 0.7119, 0.6939], ["O", "2a", 0.2185, 0.8039, 0.4783], ["O", "2a", 0.2282, 0.6024, 0.2411], ["O", "2a", 0.2672, 0.3391, 0.7559], ["O", "2a", 0.2795, 0.1238, 0.5238], ["O", "2a", 0.2908, 0.2207, 0.3088], ["O", "2a", 0.3634, 0.1266, 0.8314], ["O", "2a", 0.3854, 0.9982, 0.3764], ["O", "2a", 0.434, 0.3152, 0.9904], ["O", "2a", 0.4785, 0.8002, 0.2072], ["O", "2a", 0.4942, 0.6908, 0.4988]], "relaxed_in": "r²SCAN", "starting_structure": "a measured one from the Crystallography Open Database"}, "ground_state": {"method": "r²SCAN", "program": "our DFT code", "energy_above_hull_meV_per_atom": 0, "magnetic_order": "none"}, "notes_on_the_results": {"notes": ["Charges from +2 to −2 were calculated, in a supercell of 56 atoms whose images lie 10.3 Å apart. There, at one mean-value k-point, away from Γ, VASP relaxed 16 defect structures with PBEsol, and then, with r²SCAN, the best at each charge that the defect held. A relaxation stops, often at its first step in the second functional, once it is predicted to gain under 4 meV more in the first or 8 meV in the second, and that gain is counted. One that runs out of steps may have up to 50 meV left. The size correction (after Kumagai and Oba) uses a static permittivity of 7.4 to 8.8 by axis. Of two sites it is on the one that is lowest at a charge of 0, by 0.02 eV in PBEsol. Its other charges were started only there, and on another site its levels may differ.", "VASP then ran HSE06 on two of the defect's structures and on the perfect cell, with the atoms held. Those are the states that were stable in r²SCAN or might become so, and the hybrid hasn't tested any other charge. The valence-band top is the perfect cell's highest level, moved by r²SCAN's step from its k-point to the true top, and the gap of 6.3 eV is HSE06's by our DFT code.", "Its levels in HSE06 aren't settled, since the study in r²SCAN, with self-interaction taken out, traps a hole on it, and the hybrid binds it less than that study does, and by under 0.6 eV if at all, on a structure from that study.", "Counting from the valence-band top, the study from r²SCAN's energies, in the same gap, has (+1/0) at 1.02 eV. That study's energy at a charge of +1 isn't plain r²SCAN's, whose self-interaction tends to spread a carrier. The trapped hole's energy is taken from its orbital, as calculated in the same structure without that carrier. Not all of that study's levels are settled.", "These further numbers aren't settled. By HSE06's own states, at +1 and 0, (+1/0) lies 0.03 eV above the valence-band top."]}, "run_times": {"this_property": ["Our DFT code, r²SCAN single point (56 atoms, 12 k-points): 16 s on 16 vCPUs (AMD EPYC).", "Our DFT code, HSE06 single point with band energies (56 atoms, 6 k-points, bands at 1 k-point): 6.7 min on 32 vCPUs (Intel Xeon).", "Our DFT code, r²SCAN single point with band energies (56 atoms, 3×3×3 k-mesh, bands at 4 k-points): 20 s on 16 vCPUs (AMD EPYC).", "Our DFT code, r²SCAN DFPT Γ-point phonons, permittivity and Born charges with their ground state (56 atoms, 12 k-points, further k-points of its own for the field's response): 5.5 min on 16 vCPUs (AMD EPYC).", "pydefect, finite-size charge corrections, 20 runs: 2 to 5 s each on 4 vCPUs, summing to 55 s.", "Its runs, timed or not, include those on the perfect crystal, and the semilocal search for the defect's structures."]}}